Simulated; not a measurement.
{"formula": "Nd3Ni13B2", "space_group": "P6/mmm", "property": "relaxed structure and ground state", "method": {"name": "HSEsol", "program": "our DFT code", "in_general": "The crystal is relaxed with density functional theory in our DFT code, a plane-wave PAW code, using HSEsol, a hybrid of PBEsol with a quarter of exact exchange at short range, with spin. DFT starts from a learned potential's guess (PET-MAD or PET-OMat) where that lies near the starting structure, and from the starting structure too where the guess goes far. A few collinear magnetic orders are tried wherever a moment survives, and the relaxation keeps the starting symmetry unless such an order lowers it. All this is at 0 K, for perfectly ordered crystals, without zero-point energy, spin–orbit coupling, a Hubbard U or long-range dispersion forces. Here r²SCAN relaxes each crystal first and searches its magnetic orders. HSEsol then relaxes it again on a coarser k-mesh, and its energy is corrected to the usual mesh by the change that r²SCAN shows between the two. In HSE06, where we tested it, that leaves an error of about 2 meV per atom in an insulator, and up to 20 in a metal. Where both functionals give a crystal no moments and a gap of over 0.15 eV, and r²SCAN shows that the coarser mesh displaces its structure, that is corrected in the same way.", "caveats": ["Elemental Ni's magnetic order and energy are in doubt, since its d orbitals have several states. In our tests in HSE06, a ferromagnet of lower symmetry lay 0.05 eV per atom below the cubic one that was compared.", "In a magnetic alloy or element, HSEsol has several states of the d orbitals, and one of lower symmetry may lie below this one. In our tests in HSE06 one did in four of eight such metals, by 0.04 to 0.21 eV per atom. Opposed spins can themselves lower the symmetry and reach such a state, so the difference between the two orders may be off by as much.", "Holding 4f in the core can leave false steps in formation energy against La and Lu, which keep it in the valence. We haven't measured them in HSEsol. A frozen 4f shell overstates the lanthanides' contraction. In our r²SCAN tests against measured cells, insulators' volumes were typically 2% too large with Pr or Nd and 1 to 2% too small with Dy to Tm, against 0.5% too large with Y, La or Lu.", "HSEsol keeps HSE06's screening length, which HSE06's authors chose partly by its agreement with 13 solids' measured band gaps.", "Our PAW files hold the 4f electrons of Nd in the core, as those of a trivalent ion, so its 4f moments and levels are left out unless a method treats that shell by name."]}, "notes": ["Nd is calculated as trivalent, with its 4f electrons held in the core, so their moment and levels are left out. Its PAW file is pslibrary's, regenerated by Quantum ESPRESSO 7.5's atomic code with an added f projector that was set by agreement with VASP.", "Holding 4f in the core can leave false steps in formation energy against La and Lu, which keep it in the valence. We haven't measured them in HSEsol. A frozen 4f shell overstates the lanthanides' contraction. In our r²SCAN tests against measured cells, insulators' volumes were typically 2% too large with Pr or Nd and 1 to 2% too small with Dy to Tm, against 0.5% too large with Y, La or Lu.", "In a magnetic alloy or element, HSEsol has several states of the d orbitals, and one of lower symmetry may lie below this one. In our tests in HSE06 one did in four of eight such metals, by 0.04 to 0.21 eV per atom. Opposed spins can themselves lower the symmetry and reach such a state, so the difference between the two orders may be off by as much.", "HSEsol began from r²SCAN's result, and ran on a coarser k-mesh. Its energy is corrected to the usual mesh by the change that r²SCAN shows between the two, which in a metal leaves it uncertain by 5 to 20 meV per atom.", "Elemental Ni's magnetic order and energy are in doubt, since its d orbitals have several states. In our tests in HSE06, a ferromagnet of lower symmetry lay 0.05 eV per atom below the cubic one that was compared."], "structure": {"cell": {"a": 4.932, "c": 10.897}, "sites": [["Nd", "1a", 0, 0, 0], ["Nd", "2e", 0, 0, 0.3271], ["Ni", "3g", 0.5, 0, 0.5], ["Ni", "4h", "1/3", "2/3", 0.3152], ["Ni", "6i", 0.5, 0, 0.13], ["B", "2c", "1/3", "2/3", 0]], "relaxed_in": "HSEsol", "starting_structure": "a measured one from the Crystallography Open Database", "before_relaxation": {"space_group": "P6/mmm", "cell": {"a": 5.005, "c": 10.904}, "sites": [["Nd", "1a", 0, 0, 0], ["Nd", "2e", 0, 0, 0.328], ["Ni", "3g", 0.5, 0, 0.5], ["Ni", "4h", "1/3", "2/3", 0.323], ["Ni", "6i", 0.5, 0, 0.134], ["B", "2c", "1/3", "2/3", 0]]}}, "values": {"volume_Å3_per_atom": 12.76, "density_g_per_cm3": 8.8, "formation_energy_eV_per_atom": -0.367, "band_gap_eV": 0.0, "magnetic_order_without_4f_moments": "antiferromagnetic", "net_spin_moment_without_4f_moments_μB_per_formula_unit": 0.0, "largest_atomic_spin_moment_without_4f_moments_μB": 0.75}, "measured": ["Measured at an unlisted temperature: a = 5.005 Å and c = 10.904 Å (Dopovidi Akademii Nauk Ukrains'koi RSR, Seriya A: Fiziko-Matematichni Ta Tekhnichni Nauki 43, 87, 1981; COD 1510785). The relaxed volume is 3.0% smaller. In the measured cell, the relaxed fractional coordinates put every atom within 0.09 Å of its measured place."], "notes_on_the_results": {"notes": ["Relaxed Nd₃Ni₁₃B₂: space group P6/mmm, 18 atoms in the primitive cell, 12.76 Å³ per atom, 8.80 g/cm³", "Neighbours: Nd1 has 12 Ni at 2.84 Å, 6 B at 2.85 Å and 2 Nd at 3.56 Å. Nd2 has 18 Ni (6 at 2.85, 6 at 3.10 and 6 at 3.27 Å) and 2 Nd at 3.56 and 3.77 Å. Ni1 has 8 Ni at 2.47 Å and 4 Nd at 3.10 Å [icosahedron]. Ni2 has 9 Ni (6 at 2.47 and 3 at 2.85 Å) and 3 Nd at 2.85 Å. Ni3 has 2 B at 2.01 Å (90° apart), 6 Ni at 2.47 Å and 4 Nd (2 at 2.84 and 2 at 3.27 Å) [1 more Ni at 2.83 Å]. B has 6 Ni at 2.01 Å and 3 Nd at 2.85 Å [BNi₆Nd₃ tricapped trigonal prism].", "Formation energy: −0.367 eV per atom, from double hcp Nd (space group P6_3/mmc), ferromagnetic fcc Ni (space group Fm-3m) and α-rhombohedral B (space group R-3m).", "Magnetism: undecided, since HSEsol can't rank its best parallel and opposed orders. The results here are for the one that is antiferromagnetic, with no net moment. Spins are parallel out to 10.75 Å, and opposed in all of the Ni1–Ni1 pairs at 10.90 Å and in all at 11.17 Å. That leaves out the Ni atoms with smaller moments. The spins form alternating (001) layers, 10.9 Å apart. The moments within atomic spheres, whose radii are about 0.4 of each atom's shortest bond and so grow with it, are Nd2 ±0.08, Ni1 ±0.75, Ni2 ±0.19, Ni3 ±0.20 μB. Nd's 4f moment is left out, since its 4f electrons are held in the core. r²SCAN searched the magnetic orders from 22 collinear starts, and its best with opposed spins was then relaxed in HSEsol, as were parallel spins. In HSEsol it lies 1.8 meV per magnetic atom below them, give or take 120 on these k-meshes, which is too little to rank them. The order that can't be ranked against this one has a net moment. In r²SCAN itself, the best order with opposed spins lies 2.6 meV per magnetic atom below parallel spins.", "r²SCAN had relaxed the crystal to 13.00 Å³ per atom.", "Band gap (HSEsol): none, so it is a metal."]}, "run_times": {"this_calculation": ["The learned potential PET-OMat, first guess at the structure, which DFT may not use (18 atoms): 7 s on 4 vCPUs (AMD EPYC).", "Our DFT code, r²SCAN single point, 12 runs: from 9 s (18 atoms, 196 k-points, light settings) to 43 s (18 atoms, 196 k-points, spin-polarised, light settings) on 4 vCPUs (AMD EPYC), summing to 4.3 min.", "Our DFT code, r²SCAN single point, 12 runs (spin-polarised): from 10 s (18 atoms, 196 k-points, light settings) to 2.1 min (36 atoms, 300 k-points) on 16 vCPUs, summing to 6.5 min.", "Our DFT code, r²SCAN relaxation (18 atoms, 256 k-points, spin-polarised, 4 steps): 13 s on 16 vCPUs (AMD EPYC).", "Our DFT code, r²SCAN single point, 11 runs (spin-polarised, light settings): from 25 s (36 atoms, 98 k-points) to 10 min (18 atoms, 196 k-points) on 16 vCPUs, summing to 23 min.", "Our DFT code, HSEsol single point, 4 runs (spin-polarised): from 2.1 min (18 atoms, 50 k-points) to 9.9 min (36 atoms, 25 k-points) on 32 vCPUs, summing to 23 min.", "Our DFT code, HSEsol relaxation, 2 runs (spin-polarised): 8.4 min (18 atoms, 50 k-points, 6 steps) and 33 min (36 atoms, 25 k-points, 8 steps) on 32 vCPUs (AMD EPYC).", "Together these used 43 vCPU-hours."]}}